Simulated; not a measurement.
{"formula": "SrLuCuSe2S", "space_group": "Cmcm", "property": "band gap", "method": {"name": "HSE06, without phonons or spin–orbit coupling, but for the values that name the coupling", "program": "dft", "known_error": "In our tests on 80 compounds of Cu or Ag, HSE06 missed the measured gap by 0.35 eV on average, and was usually too narrow."}, "notes": ["Coordinates of k are in the reciprocal axes of the conventional cell."], "structure": {"cell": {"a": 3.998, "b": 13.377, "c": 10.133}, "sites": [["Sr", "4c", 0, 0.2612, 0.25], ["Lu", "4a", 0, 0, 0], ["Cu", "4c", 0, 0.5254, 0.25], ["Se", "8f", 0, 0.3604, 0.5616], ["S", "4c", 0, 0.9303, 0.25]], "relaxed_in": "r²SCAN", "starting_structure": "a calculated one from the Open Quantum Materials Database"}, "values": {"band_gap_eV": 1.97, "gap_type": "indirect", "valence_top_at": "Γ", "conduction_bottom_at": "zone-boundary point k = (0, 1, 0)", "least_direct_gap_eV": 2.34, "least_direct_gap_at": "zone-boundary point k = (0, 1, 0)", "band_gap_with_spin_orbit_eV": 1.94}, "ground_state": {"method": "r²SCAN", "program": "dft", "energy_above_hull_meV_per_atom": 0, "band_gap_eV": 1.36, "magnetic_order": "none"}, "notes_on_the_results": {"notes": ["The gap with spin–orbit coupling is HSE06's, less the 0.03 eV that the coupling takes from the gap in r²SCAN on this structure."]}, "run_times": {"this_property": ["HSE06 single point with band energies (12 atoms, 81 k-points, bands at 5 k-points): 37 s on 16 vCPUs (AMD EPYC).", "r²SCAN+SOC single point with band energies (12 atoms, 48 k-points, with a search for the band edges over many further k-points): 20 s on 16 vCPUs (AMD EPYC).", "Together these used 15 vCPU-minutes.", "Of these, the runs added for a study of the band edges with spin–orbit coupling (methods run: r²SCAN+SOC) used 5.3 vCPU-minutes.", "A calculation may also rest on runs that weren't added for it."]}}